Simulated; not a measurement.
{"formula": "Na2Sr2US6", "space_group": "C2/m", "property": "orbital make-up of the electronic states", "method": {"name": "r²SCAN+rVV10, with Löwdin's projections of the states", "program": "our DFT code", "known_error": "In our tests on 61 crystals, our DFT code and VASP agreed within 0.05 eV on a centre and 1 point on a share nine times in ten, but another choice of orbitals often changes a share by 10 to 60% of itself, and typically moves a centre by 0.1 eV, or by 0.3 for an early metal's d and 0.7 for a metal's p."}, "notes": ["Our DFT code projects the states on free atoms' orbitals, made orthogonal by Löwdin's method, and our own script averages over energy, so counts and shares are approximate.", "A shell's centre is the mean energy of the middle 80% of its filled states, over all its element's atoms, and its marks are the means around their 10% and 90% points. Its count includes its share of the bonds, so a formally empty shell has one too.", "Energies are from the valence-band top, and states are counted down to −12 eV, or −17 for U 6d and S 3p. A shell may have gaps between its marks, so its centre is a mean and needn't be a level. Weight in a distant band can pull a mark far out, and the centre too.", "In reality the 5f states of U are much changed by spin–orbit coupling and by correlation, which are left out, so their figures are only a rough guide.", "The shares of the highest filled and the lowest empty state are means over any states that are degenerate with them. Those within 0.3 eV can differ, since a flatter band nearby can outweigh that state.", "The rest of the states lies in shells that aren't named, such as most elements' outer s, or in no orbital, as between the atoms. Most metals' empty p shells aren't projected on, so their neighbours' counts and shares take in part of that weight.", "The empty d shell of Sr is projected on for the shares, and not for the counts.", "The d shells of Sr and U are wide enough to take in part of the neighbours' states, so their weight in the filled states can be too high.", "The remaining notes are on the crystal's structure and ground state.", "The gap in r²SCAN+rVV10 is typically 20 to 30% too narrow, by our tests.", "With spin–orbit coupling a gap in r²SCAN+rVV10 is usually too narrow, so it needn't be nearer the real one than the gap without."], "values": {"filled_shells": {"U 6d": {"electrons_per_atom": 2.9, "centre_eV": null, "lower_mark_eV": null, "upper_mark_eV": -1.8}, "U 5f": {"electrons_per_atom": 2.7, "centre_eV": -1.03, "lower_mark_eV": -1.8, "upper_mark_eV": -0.7}, "S 3p": {"electrons_per_atom": 4.8, "centre_eV": -1.41, "lower_mark_eV": -2.6, "upper_mark_eV": -0.4}}, "shares_within_0.3_eV_of_the_valence_band_top_percent": {"S 3p": 93, "Sr 4d": 3, "U 5f": 1, "the rest": 2}, "shares_within_0.3_eV_of_the_conduction_band_bottom_percent": {"U 5f": 99, "Sr 4d": 1}, "shares_of_the_highest_filled_state_percent": {"S 3p": 97, "Sr 4d": 1, "the rest": 2}, "shares_of_the_lowest_empty_state_percent": {"U 5f": 98, "Sr 4d": 1}}, "structure": {"cell": {"a": 7.324, "b": 12.217, "c": 6.839, "beta": 110.63}, "sites": [["Na", "4g", 0, 0.1727, 0], ["Sr", "4h", 0, 0.337, 0.5], ["U", "2c", 0, 0, 0.5], ["S", "4i", 0.2088, 0, 0.2707], ["S", "8j", 0.2224, 0.1496, 0.7317]], "relaxed_in": "r²SCAN+rVV10", "starting_structure": "a calculated one from the Alexandria database"}, "ground_state": {"method": "r²SCAN+rVV10", "program": "our DFT code", "energy_above_hull_meV_per_atom": 73, "magnetic_order": "none"}, "notes_on_the_results": {"notes": ["Part of U 6d lies far down, among the s bands, which pull its lower mark down to −11.3 eV, and can pull its centre too, which comes out at −4.12 eV, so neither is given as a value."]}, "run_times": {"this_property": ["Our DFT code, r²SCAN+rVV10 single point with density of states, 2 runs (11 atoms, 100 k-points, 900-point k-mesh for the density of states): 36 to 64 s each on 16 vCPUs (Intel Xeon).", "Of these, the runs added for the analysis of the shells (methods run: r²SCAN+rVV10) used 9.6 vCPU-minutes.", "Of these, the runs added for the analysis of the band edges (methods run: r²SCAN+rVV10) used 17 vCPU-minutes.", "A calculation may also rest on runs that weren't added for it."]}}